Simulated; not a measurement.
{"material": "amorphous Zn₇₀Ga₃₀ oxide", "family": "amorphous oxide semiconductors", "design": {"base": "Zn", "second": "Ga", "second_percent": 30, "third": null, "third_percent": 0, "fourth": null, "fourth_percent": 0}, "nominal_atomic_percent": {"Ga": 13.95, "O": 53.49, "Zn": 32.56}, "method": "One cell of this glass, which learned potentials quenched from the melt and DFT then relaxed. One cell's values scatter about the glass's. Springs kept the hot anions from pairing. So fast a quench leaves more disorder than a real glass has, and the composition may really crystallise or unmix. VASP then calculated the cells in r²SCAN+rVV10 at one k-point, without spin. A cell counts as relaxed if no force is over 0.15 eV/Å. A learned potential proposes how the ions follow a strain or a field, and directions in which it slides are pinned. That can leave one cell's modulus a fifth too high. The moduli are Voigt's averages, an upper bound. Neighbours are counted within 1.32 times the cation's usual distance to its three nearest anions, and their means are over the cations. The mean bond length averages each kind of bond's median. The formation energy is from the elements' crystals and molecules, whose runs had their own cutoff and k-meshes, with no correction. The electrons' responses are plain r²SCAN's. ε∞ is from our DFT code, by perturbation theory on a 3×3×3 mesh, with the cells as VASP had relaxed them. The ions' part of κ is VASP's, with Born charges from a finite field at one k-point. The spectrum is VASP's, of independent electrons on a 3×3×3 mesh, with the empty bands raised by HSE06's shift. Tauc's line is fitted where α is 30,000 to 200,000 per cm, and no gap is given where it ends well below the cells' lowest transitions. The index is at 633 nm, from our DFT code's ε∞, with that spectrum's dispersion.", "check_against_measurements": {"summary": "Against measurements on dense films and bulk glasses of oxides and oxynitrides, this method's mean error, and its root-mean-square error in a change, were: density 1% low and 5% (45 cases); Young's modulus 18% low and 21% (29 cases); index 1% high and 3% (34 cases); dielectric constant κ 3% low and 37% (76 cases); Tauc gap 13% low and 23% (31 cases, and 1 with no value). Over amorphous materials of all sorts, they were 1% high and 2% for 50 bond lengths, and 1% high and 13% for 53 coordination numbers. No formation energy or thermal conductivity was compared. Those cases had ε∞ from VASP's finite field at one k-point, so the index and κ with our DFT code's ε∞ haven't been compared with measurements.", "properties": {"density": {"bar": "met", "least_change_taken_as_resolved": "12%"}, "Young's modulus": {"bar": "missed, with an error in a change of 21% (23% among films), against a bar of 11% and 64% for predicting no change", "least_change_taken_as_resolved": "26%"}, "refractive index": {"bar": "missed, with an error in a change of 4.1% among films, against a bar of 3.5% and 19% for predicting no change", "least_change_taken_as_resolved": "7%"}, "dielectric constant κ": {"bar": "missed, with an error in a change of 37% (45% among films), against a bar of 15% and 90% for predicting no change", "least_change_taken_as_resolved": "57%"}, "mean bond length": {"bar": "missed, with an error in a change of 2.7% among films, against a bar of 2% and 22% for predicting no change", "least_change_taken_as_resolved": "4%"}, "mean coordination number": {"bar": "missed, with an error in a change of 13% (15% among films), against a bar of 10% and 69% for predicting no change", "least_change_taken_as_resolved": "17%"}}}, "atoms_in_the_cell": {"Ga": 14, "O": 53, "Zn": 32}, "density_g_per_cm3": 5.388, "youngs_modulus_gpa": 98.434, "mean_coordination": 4.109, "mean_bond_length_angstrom": 1.944, "formation_energy_ev_per_atom": -1.717, "static_dielectric_constant": 11.376, "refractive_index": 2.027, "bulk_modulus_gpa": 96.85, "shear_modulus_gpa": 36.988, "electronic_dielectric_constant": 3.919, "hse06_gap_between_levels_at_gamma_ev": 2.878, "failures": [], "structure_from_the_learned_potential": {"cubic_cell_side_angstrom": 10.673, "positions_angstrom": {"Ga": [[0.835, 5.001, 2.977], [4.189, 9.657, 9.659], [6.138, 5.244, 5.682], [0.055, 1.225, 4.216], [4.571, 0.566, 5.962], [10.268, 6.175, 8.197], [0.662, 8.299, 2.599], [7.135, 7.901, 4.557], [2.449, 0.512, 2.184], [4.337, 6.761, 10.557], [10.311, 8.923, 5.413], [6.75, 9.689, 7.628], [5.091, 6.2, 3.003], [9.52, 4.338, 9.929]], "O": [[8.914, 7.741, 5.066], [1.068, 8.383, 4.377], [10.479, 2.604, 5.383], [0.157, 5.999, 6.512], [4.519, 0.721, 10.18], [9.633, 10.548, 4.863], [9.418, 2.692, 0.065], [1.168, 6.609, 2.082], [0.437, 9.206, 7.053], [7.101, 0.95, 0.982], [4.477, 2.175, 5.003], [4.23, 2.636, 2.249], [6.101, 7.093, 5.851], [8.559, 5.59, 8.702], [9.94, 10.443, 9.881], [2.391, 9.578, 9.162], [7.888, 4.634, 5.872], [10.672, 7.624, 9.288], [9.31, 5.573, 0.67], [3.648, 3.622, 9.834], [7.731, 8.367, 0.055], [8.049, 8.418, 7.828], [2.697, 6.497, 9.718], [2.259, 3.995, 7.063], [9.627, 3.144, 8.162], [4.299, 1.51, 7.609], [7.014, 9.408, 3.538], [5.548, 6.367, 9.204], [1.299, 1.473, 8.311], [1.81, 1.254, 0.574], [5.112, 4.686, 7.071], [1.79, 9.446, 1.664], [9.689, 8.533, 1.897], [7.188, 3.627, 1.963], [4.039, 7.583, 3.626], [6.272, 10.465, 6.026], [4.143, 10.622, 2.527], [4.456, 5.664, 1.348], [5.304, 4.773, 4.135], [1.825, 1.276, 3.719], [2.917, 7.131, 6.752], [5.141, 8.967, 8.241], [7.33, 0.358, 8.737], [4.508, 8.496, 0.396], [3.156, 10.09, 5.962], [6.956, 6.734, 2.976], [10.018, 1.668, 2.593], [6.741, 3.228, 9.128], [7.44, 2.051, 4.19], [9.719, 4.899, 3.588], [1.438, 4.08, 1.437], [0.533, 4.971, 9.378], [2.116, 4.6, 4.216]], "Zn": [[5.807, 2.983, 3.457], [1.895, 7.87, 8.31], [9.717, 9.188, 8.401], [9.552, 7.471, 0.297], [2.996, 2.87, 3.898], [8.843, 3.295, 4.706], [2.423, 4.732, 8.804], [7.652, 0.186, 4.668], [7.966, 10.322, 10.447], [8.177, 1.818, 2.363], [1.073, 10.14, 10.574], [2.895, 1.771, 9.483], [7.71, 8.56, 1.989], [3.45, 3.935, 1.107], [0.618, 2.924, 7.069], [1.896, 10.571, 7.345], [7.34, 7.176, 9.185], [8.211, 5.25, 2.242], [2.951, 8.353, 5.112], [2.017, 5.568, 5.892], [5.254, 4.438, 9.011], [7.933, 3.89, 7.677], [5.19, 1.033, 1.379], [7.357, 2.837, 0.223], [5.802, 1.499, 8.806], [0.371, 2.459, 1.194], [3.965, 3.187, 6.615], [4.779, 7.194, 7.391], [1.221, 5.897, 0.323], [10.024, 1.526, 9.123], [9.399, 5.907, 5.252], [3.876, 8.788, 2.195]]}}, "structure_relaxed_by_dft": {"cubic_cell_side_angstrom": 10.647, "positions_angstrom": {"Ga": [[0.827, 5.007, 2.951], [4.187, 9.643, 9.64], [6.111, 5.23, 5.663], [0.073, 1.22, 4.226], [4.564, 0.548, 5.924], [10.227, 6.172, 8.173], [0.653, 8.304, 2.594], [7.092, 7.901, 4.55], [2.492, 0.551, 2.192], [4.323, 6.756, 10.53], [10.29, 8.879, 5.423], [6.752, 9.657, 7.603], [5.068, 6.172, 2.992], [9.49, 4.322, 9.899]], "O": [[8.876, 7.727, 5.051], [1.07, 8.343, 4.376], [10.452, 2.613, 5.374], [0.158, 6.012, 6.486], [4.524, 0.731, 10.172], [9.622, 10.517, 4.885], [9.394, 2.672, 0.071], [1.157, 6.617, 2.053], [0.456, 9.163, 7.064], [7.097, 0.938, 0.983], [4.479, 2.169, 4.986], [4.195, 2.603, 2.239], [6.064, 7.081, 5.847], [8.518, 5.576, 8.671], [9.922, 10.417, 9.879], [2.389, 9.565, 9.146], [7.865, 4.62, 5.837], [0.005, 7.605, 9.289], [9.27, 5.562, 0.663], [3.633, 3.607, 9.798], [7.698, 8.345, 0.049], [8.051, 8.38, 7.793], [2.691, 6.489, 9.673], [2.258, 3.983, 7.028], [9.584, 3.136, 8.138], [4.283, 1.475, 7.591], [6.97, 9.4, 3.513], [5.534, 6.35, 9.179], [1.283, 1.477, 8.288], [1.83, 1.267, 0.573], [5.115, 4.646, 7.065], [1.808, 9.447, 1.678], [9.648, 8.543, 1.897], [7.16, 3.609, 1.962], [4.025, 7.554, 3.627], [6.266, 10.413, 5.994], [4.169, 10.585, 2.575], [4.437, 5.636, 1.334], [5.26, 4.741, 4.124], [1.844, 1.285, 3.739], [2.913, 7.111, 6.738], [5.138, 8.949, 8.221], [7.345, 0.364, 8.703], [4.508, 8.487, 0.409], [3.138, 10.06, 5.932], [6.93, 6.716, 2.966], [10.009, 1.648, 2.594], [6.725, 3.214, 9.108], [7.419, 2.039, 4.185], [9.687, 4.884, 3.569], [1.43, 4.083, 1.411], [0.528, 4.957, 9.34], [2.113, 4.615, 4.193]], "Zn": [[5.786, 2.954, 3.447], [1.873, 7.871, 8.271], [9.697, 9.172, 8.403], [9.522, 7.462, 0.307], [2.989, 2.896, 3.906], [8.82, 3.288, 4.673], [2.415, 4.724, 8.766], [7.655, 0.18, 4.653], [7.959, 10.297, 10.425], [8.168, 1.799, 2.363], [1.081, 10.125, 10.566], [2.888, 1.76, 9.455], [7.663, 8.537, 1.978], [3.436, 3.911, 1.096], [0.608, 2.939, 7.058], [1.901, 10.556, 7.327], [7.319, 7.149, 9.158], [8.176, 5.241, 2.237], [2.953, 8.325, 5.098], [2.014, 5.564, 5.871], [5.242, 4.425, 9.008], [7.89, 3.879, 7.64], [5.2, 1.004, 1.394], [7.337, 2.823, 0.221], [5.797, 1.491, 8.784], [0.374, 2.453, 1.19], [3.958, 3.16, 6.61], [4.76, 7.174, 7.384], [1.223, 5.905, 0.296], [9.997, 1.517, 9.094], [9.366, 5.893, 5.233], [3.84, 8.763, 2.198]]}}, "run_times": ["r²SCAN response to a field in our DFT code, 4 runs (99 to 101 atoms): 24 to 27 s each on one H100."]}